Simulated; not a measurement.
{"formula": "C18H48Ge5", "space_group": "R3", "property": "relaxed structure and formation energy", "method": {"name": "r²SCAN+rVV10", "program": "dft", "known_error": "On molecular and organic crystals with hydrogen in our tests, none with a Hubbard U, it put 14 formation energies 0.1 eV per atom below their measured enthalpies, and made volumes 5% too small, on average. Its competing phases and elements may have used any of our builds. Put on one zero, their energies agreed within 0.13 meV per atom in nine of ten, but about one magnetic run in fifty ended in another state."}, "notes": ["A learned potential took the relaxation's first steps, and DFT finished it. No distortion of lower symmetry was looked for, except any that an order of spins or orbitals brings, so the crystal may be unstable against one.", "The hull is built from a list of measured and predicted phases of these elements, in the same method. Most of those were relaxed by a learned potential and then loosely by DFT, which in a few left the potential's cell as it was.", "The formation energy leaves out zero-point energy, which matters with so much hydrogen.", "The cohesive energy is relative to free atoms, and not to free molecules.", "An organic compound can lie far above the hull and still keep, since its bonds change only over high barriers.", "The groups are judged by their atoms' distances, and leave out bonds to metals.", "A label such as Ge1 counts that element's sites, in the structure's order.", "The formation energy is relative to diamond Ge, graphite and H₂ molecules.", "Our list of phases has no other structure of this formula, so none was compared.", "In a crystal of molecules, the gap in r²SCAN+rVV10 was typically 35 to 45% narrower than by G₀W₀ in our tests."], "structure": {"cell": {"a": 14.4, "c": 10.779}, "sites": [["Ge", "3a", 0, 0, 0], ["Ge", "3a", 0, 0, 0.2257], ["Ge", "9b", 0.0607, 0.1761, 0.3145], ["C", "9b", 0.0223, 0.8811, 0.9441], ["C", "9b", 0.0302, 0.1635, 0.493], ["C", "9b", 0.0524, 0.7839, 0.2942], ["C", "9b", 0.0539, 0.8875, 0.8079], ["C", "9b", 0.0803, 0.4062, 0.9111], ["C", "9b", 0.1849, 0.7443, 0.6396], ["H", "9b", 0.0118, 0.2713, 0.1465], ["H", "9b", 0.005, 0.3606, 0.9617], ["H", "9b", 0.04, 0.1696, 0.7865], ["H", "9b", 0.0443, 0.7617, 0.1963], ["H", "9b", 0.0558, 0.1123, 0.5379], ["H", "9b", 0.0634, 0.819, 0.7832], ["H", "9b", 0.0734, 0.243, 0.535], ["H", "9b", 0.0886, 0.8882, 1.0014], ["H", "9b", 0.1041, 0.7583, 0.339], ["H", "9b", 0.1011, 0.6935, 1.0038], ["H", "9b", 0.1142, 0.1068, 0.7465], ["H", "9b", 0.1065, 0.733, 0.613], ["H", "9b", 0.1269, 0.3658, 0.9212], ["H", "9b", 0.1859, 0.0555, 0.5095], ["H", "9b", 0.1967, 0.7644, 0.7382], ["H", "9b", 0.1859, 0.4317, 0.5888]], "relaxed_in": "r²SCAN+rVV10", "before_relaxation": {"source": "a measured one from the Crystallography Open Database", "space_group": "R3", "cell": {"a": 14.643, "c": 10.892}, "sites": [["Ge", "3a", 0, 0, 0], ["Ge", "3a", 0, 0, 0.2244], ["Ge", "9b", 0.0607, 0.1739, 0.3119], ["C", "9b", 0.0227, 0.8835, 0.9444], ["C", "9b", 0.0319, 0.1634, 0.4893], ["C", "9b", 0.0524, 0.7875, 0.2907], ["C", "9b", 0.0543, 0.8897, 0.8095], ["C", "9b", 0.0851, 0.4108, 0.9094], ["C", "9b", 0.1847, 0.7414, 0.6398], ["H", "9b", 0.0067, 0.2586, 0.1544], ["H", "9b", 0.0164, 0.3698, 0.9497], ["H", "9b", 0.0433, 0.1626, 0.7944], ["H", "9b", 0.0441, 0.7704, 0.203], ["H", "9b", 0.0584, 0.1206, 0.5278], ["H", "9b", 0.0661, 0.831, 0.7903], ["H", "9b", 0.0673, 0.2341, 0.5255], ["H", "9b", 0.0821, 0.8879, 0.9944], ["H", "9b", 0.0992, 0.7652, 0.3276], ["H", "9b", 0.1005, 0.6833, 0.9977], ["H", "9b", 0.1147, 0.1125, 0.7572], ["H", "9b", 0.1146, 0.7281, 0.6157], ["H", "9b", 0.127, 0.3764, 0.9228], ["H", "9b", 0.1744, 0.0443, 0.5029], ["H", "9b", 0.1948, 0.7563, 0.728], ["H", "9b", 0.1979, 0.4367, 0.5941]]}}, "values": {"formation_energy_eV_per_atom": -0.148, "energy_above_hull_meV_per_atom": 69, "cohesive_energy_eV_per_atom": 3.97, "band_gap_eV": 4.83, "gap_is_direct": false, "least_direct_gap_eV": 4.95, "density_g_per_cm3": 1.62, "volume_Å3_per_atom": 9.09, "magnetic_order": "none", "covalent_groups_of_non_metals_per_formula_unit": {"C3H7": 3, "CH3": 9}, "dimensions_of_bonding": 0, "is_polar": true, "nearest_neighbours_Å": {"C–H": 1.09, "Ge–C": 1.96, "Ge–Ge": 2.43}, "neighbours": {"Ge1": "3 C at 1.99 Å and 1 Ge at 2.43 Å [GeC₃, with angles of 111°]", "Ge2": "4 Ge at 2.43 Å [tetrahedron, angles 105 to 113°]", "Ge3": "3 C at 1.96 Å and 1 Ge at 2.43 Å [GeC₃, with angles of 106 and 107°]", "C1": "1 H at 1.10 Å, 2 C at 1.53 Å (C–C–C 111°) and 1 Ge at 1.99 Å", "C2, C3 and C5": "3 H at 1.09 Å and 1 Ge at 1.96 Å", "C4 and C6": "3 H at 1.09 to 1.10 Å and 1 C at 1.53 Å", "H1, H2, H3, H4, H5, H6, H7, H8, H9, H10, H11, H12, H13, H14, H15 and H16": "1 C at 1.09 to 1.10 Å"}, "lowest_mixture_of_other_formulas": [{"formula": "CH4", "space_group": "I-43m", "share_of_atoms": 0.845, "formation_energy_eV_per_atom": -0.258, "structure_is_from": "the Materials Project"}, {"formula": "C", "share_of_atoms": 0.085}, {"formula": "Ge", "share_of_atoms": 0.07}], "energy_above_that_mixture_meV_per_atom": 69}, "measured": ["Measured at 100 K: a = 14.643 Å and c = 10.892 Å (Hlina et al., Inorganica Chimica Acta, 2014; COD 1542875). The relaxed volume is 4.3% smaller. In the measured cell, the relaxed fractional coordinates put every atom but H within 0.07 Å of its measured place, and every H within 0.20 Å. A measured place of H is often rough, above all where it was found with X-rays, which hardly see H and put it too near the atom that it is bonded to."], "notes_on_the_results": {"notes": ["The strongest bonds, judged by their lengths, form separate Ge₅C₁₈H₄₈ groups, and the shortest contact between those is H–H at 2.34 Å. Between atoms other than H it is C–C at 3.59 Å.", "No moments survive from a start with parallel spins.", "The band gap is indirect, from a point near k = (0, 0, 0.87) to Γ. The least direct gap lies at Γ. Here k is in the reciprocal axes of the conventional cell."]}, "run_times": {"relaxation_and_ground_state": ["The learned potential PET-MAD, first guess at the structure, which DFT may not use (71 atoms): 53 s on 4 vCPUs (AMD EPYC).", "r²SCAN+rVV10 single point (71 atoms, 3×3×3 k-mesh, spin-polarised): 56 s on 16 vCPUs (Intel Xeon).", "r²SCAN+rVV10 relaxation, 2 runs (71 atoms): 13 s (4×4×4 k-mesh, 2 steps) and 32 s (3×3×3 k-mesh, 10 steps) on 16 vCPUs (AMD EPYC).", "r²SCAN+rVV10 single point with band energies, 2 runs (71 atoms, 3×3×3 k-mesh): 11 s (bands at 10 k-points) and 19 s (bands at 39 k-points) on 16 vCPUs (AMD EPYC).", "Together these used 38 vCPU-minutes."]}}